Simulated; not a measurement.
{"formula": "MgPd5Cu2", "space_group": "I4/mmm", "property": "Bader charges", "method": {"name": "r²SCAN, with Bader's analysis of the density", "program": "our DFT code", "known_error": "In our tests on over 100 crystals, our DFT code's and VASP's mean charges of an element differed by 0.01 e in the median, and by about 0.3 e at most, in perchlorates, where our DFT code's match a calculation with all the electrons."}, "notes": ["Sites are numbered by element in the order of the structure's list, and are given only where an element's atoms differ by 0.05 e or more.", "A Bader charge is not an oxidation state: in a salt it's usually smaller, and in an alloy it also counts how the atoms share the space.", "Our own script averages the atoms' charges, and gives any maximum of the density on a bond between two like atoms of a non-metal or metalloid to those atoms.", "Electrons between the atoms, as in an electride, count as an atom's unless the density has a maximum there."], "values": {"mean_charges_e": {"Mg": 1.61, "Pd": -0.38, "Cu": 0.14}, "charges_of_unlike_sites_e": {"Pd1": -0.11, "Pd2": -0.44}, "mean_basin_volumes_Å3": {"Mg": 5.2, "Pd": 16.8, "Cu": 12.2}}, "structure": {"cell": {"a": 5.603, "c": 7.236}, "sites": [["Mg", "2a", 0, 0, 0], ["Pd", "2b", 0, 0, 0.5], ["Pd", "8f", 0.25, 0.25, 0.25], ["Cu", "4c", 0, 0.5, 0]], "relaxed_in": "r²SCAN", "starting_structure": "a calculated one from the Alexandria database"}, "ground_state": {"method": "r²SCAN", "program": "our DFT code", "energy_above_hull_meV_per_atom": 35, "magnetic_order": "none"}, "run_times": {"this_property": ["Our DFT code, r²SCAN single point with Bader charges (8 atoms, 9×9×9 k-mesh): 24 s on 4 vCPUs (AMD EPYC)."]}}